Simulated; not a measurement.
{"formula": "Cs2CaBr4", "space_group": "I4/mmm", "property": "effective masses", "method": {"name": "r²SCAN+rVV10 without spin–orbit coupling or phonons, as the bare bands' conductivity masses, averaged over each edge's carriers at 300 K", "program": "The DFT code and BoltzTraP2 26.3.1", "known_error": "We have no test on bands as narrow as its holes', whose masses depend strongly on the functional, and whose real carriers often hop as small polarons, while in our tests the electrons' masses of 12 semiconductors were 8% off HSE06's."}, "notes": ["A carrier's mass is the harmonic mean over directions.", "The distance to the next band is the least at one k-point, among the states within 0.1 eV of the edge.", "Coordinates of k are in the reciprocal axes of the conventional cell.", "The remaining notes are on the crystal's structure and ground state.", "The gap of a halide in r²SCAN+rVV10 is typically 25 to 35% too narrow, by our tests."], "structure": {"cell": {"a": 5.612, "c": 17.906}, "sites": [["Cs", "4e", 0, 0, 0.3584], ["Ca", "2a", 0, 0, 0], ["Br", "4c", 0, 0.5, 0], ["Br", "4e", 0, 0, 0.1605]], "relaxed_in": "r²SCAN+rVV10", "starting_structure": "a calculated one from the Materials Project"}, "values": {"electron_mass_mₑ": 0.39, "electron_masses_by_direction_mₑ": {"in the ab plane": 0.38, "along c": 0.42}, "electron_density_of_states_mass_mₑ": 0.39, "effective_density_of_conduction_states_at_300_K_per_cm3": 6e+18, "conduction_bottom_at": "Γ", "distance_to_the_next_conduction_band_eV": 0.16, "hole_mass_mₑ": 5.5, "hole_masses_by_direction_mₑ": {"in the ab plane": 7.7, "along c": 3.5}, "hole_density_of_states_mass_mₑ": 6.7, "effective_density_of_valence_states_at_300_K_per_cm3": 4.3e+20, "valence_top_at": "zone-boundary point k = (0.5, 0.5, 0)", "distance_to_the_next_valence_band_eV": 0.0}, "ground_state": {"method": "r²SCAN+rVV10", "program": "dft", "energy_above_hull_meV_per_atom": 8, "magnetic_order": "none"}, "run_times": {"this_property": ["r²SCAN+rVV10 single point with band energies, 2 runs (7 atoms, 32 k-points): 11 s (bands at 31 k-points) and 12 s (bands at 30 k-points) on 4 vCPUs (Intel Xeon).", "r²SCAN+rVV10 single point with band energies, 4 runs (7 atoms, 32 k-points): from 13 s (bands at 320 k-points) to 22 s (bands at 174 k-points) on 16 vCPUs (Intel Xeon), summing to 70 s.", "BoltzTraP2, band interpolation and Boltzmann transport (7 atoms, 7 bands, 353 irreducible k-points): 11 s on 4 vCPUs (AMD EPYC).", "Together these used 21 vCPU-minutes."]}}